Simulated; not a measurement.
{"formula": "Mg2GeO4", "space_group": "Fddd", "property": "dielectric response", "method": {"name": "r²SCAN perturbation theory, at 0 K", "program": "dft", "known_error": "In our tests against measurements, in r²SCAN, electronic permittivities of main-group and closed-shell compounds were typically 4% too high (65 crystals)."}, "notes": ["The indices and the reflectance, at normal incidence, hold well below the gap and above the vibrations, and the polarisability is by Clausius and Mossotti's relation. A single permittivity is a mean over directions, and the single index and the reflectance follow from the mean electronic permittivity. The principal indices are listed lowest first, and the birefringence is their spread.", "Tensors have x along a and y in the plane of a and b, and a Born tensor is that of the atom at its site's listed position, with a row for each direction of the field.", "The listed frequencies are harmonic, at Γ and transverse, with each degenerate set given once, and a negative one is imaginary. Stability away from Γ wasn't calculated.", "The remaining notes are on the crystal's structure and ground state.", "The gap in r²SCAN is typically 20 to 30% too narrow, by our tests."], "values": {"static_permittivity": null, "electronic_permittivity": 3.08, "ionic_permittivity": null, "refractive_index": 1.75, "principal_refractive_indices": [1.717, 1.751, 1.793], "birefringence": 0.076, "reflectance_below_the_gap": 0.075, "electronic_polarisability_Å3_per_formula_unit": 7.59, "static_permittivity_tensor": null, "electronic_permittivity_tensor": [[3.07, 0, 0], [0, 3.22, 0], [0, 0, 2.95]], "born_charges_e": [{"site": "Mg", "mean": 2.15, "tensor": [[2.23, 0, -0.03], [0, 2.1, 0], [-0.06, 0, 2.13]]}, {"site": "Ge", "mean": 2.89, "tensor": [[2.71, 0, 0], [0, 3.19, 0], [0, 0, 2.78]]}, {"site": "O", "mean": -1.8, "tensor": [[-1.79, 0.28, -0.16], [0.27, -1.85, 0.04], [-0.21, 0.1, -1.76]]}], "infrared_active_frequencies_cm-1": [-52, 170, 193, 234, 253, 280, 294, 368, 459, 472, 513, 709, 730, 768], "permittivity_that_each_adds": null, "other_optical_frequencies_cm-1": [69, 88, 154, 155, 157, 190, 197, 244, 263, 273, 297, 308, 358, 423, 450, 459, 480, 496, 537, 547, 733, 783, 783, 798, 801], "highest_polar_longitudinal_frequency_cm-1": 834}, "measured": ["Measured on Mg2GeO4 (Fd-3m): highest zone-centre phonon 777 cm⁻¹ (powder, Raman).", "Measured on Mg2GeO4 (Fd-3m): refractive index 1.769 (powder, at 589 nm, grain immersion in white light)."], "structure": {"origin_choice": 2, "cell": {"a": 5.995, "b": 9.602, "c": 10.804}, "sites": [["Mg", "16f", 0.125, 0.4314, 0.125], ["Ge", "8a", 0.125, 0.125, 0.125], ["O", "32h", 0.0343, 0.2529, 0.4572]], "relaxed_in": "r²SCAN", "starting_structure": "a calculated one from the Alexandria database"}, "ground_state": {"method": "r²SCAN", "program": "dft", "energy_above_hull_meV_per_atom": 127, "magnetic_order": "none"}, "notes_on_the_results": {"notes": ["The static permittivity is too unsure to count as a result. A vibration at Γ is imaginary, at 52i cm⁻¹, so in r²SCAN the crystal would distort, unless zero-point motion or heat holds it. The ions' response holds only at a minimum. Moving the atoms along the vibration at 52i cm⁻¹ would lower the space group to Fdd2. From the electrons and the real vibrations alone, the static permittivity would be 7.96 along a, 8.94 along b and 7.07 along c, with a mean of 7.99. That leaves out a polar vibration that came out imaginary or at zero, so a real crystal's value may be far higher for a field along that vibration's dipole.", "The lowest optical vibration's kinetic energy is 77% Mg and 14% O, and the highest one's 100% O.", "The structure's symmetry forbids piezoelectricity.", "The remaining notes are on the crystal's structure and ground state.", "The crystal lies 127 meV per atom above another structure of this formula, a measured one (COD 9010486) in space group Fd-3m."]}, "run_times": {"this_property": ["r²SCAN DFPT Γ-point phonons, permittivity and Born charges with their ground state (14 atoms, 4×4×4 k-mesh, further k-points of its own for the field's response): 22 s on 16 vCPUs (Intel Xeon)."]}}